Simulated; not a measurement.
{"defect": "a vacancy of Si", "place": "3.8 Å into the 4H-SiC from interface 2, the C face, (000-1), of 4H-SiC under nitrided SiO₂", "stack": "nitrided SiO₂ on the polar faces of 4H-SiC", "series": ["the Si vacancy in a stack of nitrided SiO₂ on the polar faces of 4H-SiC, by its depth at interface 2, the C face, (000-1), of 4H-SiC under nitrided SiO₂"], "model": "The clean cell has 283 atoms and is 11.1 × 11.1 Å in the plane. It repeats 15 Å of 4H-SiC and 12 Å of amorphous SiO₂, with no vacuum. In the plane the 4H-SiC has r²SCAN's lattice constant (a = 3.078 Å). The film is one small, fully bonded network of about 2.3 g/cm³, which stands in for the glass. It has five N atoms near interface 1, but its band edges and permittivity are taken as the pure oxide's. Interface 1 has six Si–O and five Si–N bonds to the film, with one C adatom on three Si. Interface 2 has three C–Si and three C–O bonds to the film, with eight threefold N atoms in place of C. The cell is one of 48 networks that were annealed by switching bonds under a model of springs, with three H atoms on chosen sorts of site. The learned potential PET-MAD relaxed the lowest, and r²SCAN chose among eight for a low energy, a clean gap, a small field in the channel and a usual density. The cell was aged until 47 anneals and pushes with PET-MAD proposed nothing that r²SCAN put 0.01 eV lower. r²SCAN then relaxed its atoms and its period. A real interface has many local structures, and this is only one.", "method": "Plane-wave PAW DFT in our DFT code, with waves that fade out about a cutoff of 510 eV and end at 561, the one k-point (¼, ¼, ¼) and 0.01 eV of Gaussian smearing. The meta-GGA r²SCAN and the screened hybrid HSE06 each relaxed all the atoms, at a fixed lattice. The learned potential PET-MAD, which knows no charge, relaxed 86 starts near this site and proposed 22 forms. Rough neutral single points, and then the relaxed states' orbitals, suggested which charges could be stable with the Fermi level between about -0.2 and 3.4 eV on HSE06's scale below. No charge past ±4 was tried, nor past ±2 in a cell that differs from the clean one only by an O atom or an added H. r²SCAN relaxed the likeliest forms, and some that were built by rule, with the charge +4, +3, +2, +1, 0, −1, −2, −3 or −4. In each charge that it held, it also relaxed any new form among the lowest two that another learned potential found from those forms and 32 or more distortions. That search had two rounds, whose starts and forms are counted together, repeats included. The second had more and other distortions, and handed up to twice as many forms to r²SCAN. HSE06 relaxed the lowest of them and further starts, with the charge +2, +1, 0, −1, −2, −3 or −4. Each charge's lowest state was then solved again, in every functional, with a free spin and a search for lower electronic states. A charge counts only if it stays at the defect. Its periodic images are removed by this study's own solution of Komsa and Pasquarello's model, with a Gaussian charge and a fitted dipole between layers of calculated permittivity, lined up at the far atoms. As a check, HSE06 relaxed each state again in a cell of twice the area, without that search. A layer's band edges are calculated apart, in the same functional on a k-mesh, and lined up by the potential at its inner atoms. They are the bulk material's, and lack a thin layer's confinement, though a monolayer's are those of the lone sheet. A crystal's have r²SCAN's shift from spin–orbit coupling, which nothing else has, and a glass's lie in the tails of its bands. No energy has vibrations or temperature.", "known_errors": "Against 10 measured levels of dangling bonds at Si and SiC under SiO₂, HSE06 was 0.58 eV off on average (28% of the gap). That failed our check, as it did no better between like cases than predicting no change. On Si its +1/0 levels were on average 0.31 eV too low (28%), and its 0/−1 levels 0.13 eV too high (12%). On SiC those of a C adatom over a second-layer C, which may not be the measured centre, were 2.01 eV too high (62%). On the hollow site, which was tried afterwards, its +1/0 level was 0.43 eV too low (13%), and its 0/−1 level 0.92 eV too high (28%). Against 46 measured levels of main-group defects in bulk crystals, placed in the middle of such stacks' channels, HSE06 gave a value for 43, and was 0.13 eV off on average (7% of the gap). That missed our marks, but beat predicting no change between like cases. Against 24 measured levels of transition metals placed likewise, HSE06 was 0.18 eV off on average (13% of the gap). That passed our check. Against 9 measured levels in insulators, which are less surely assigned, HSE06 gave a value for 7, and was 0.54 eV off on average (8% of the insulator's calculated gap), mostly too low. That missed our marks, but beat predicting no change between like cases. Against 36 measured valence offsets at insulators, HSE06 was 0.73 eV off on average (36% of their size), mostly too low. That missed our marks, but beat predicting no change between like cases. HSE06's isotropic hyperfine couplings were a median of 22% from 9 measured ones. That missed our marks, but beat predicting no change between like cases. A 4×4 k-mesh moved r²SCAN's formation energies of seven defects by up to 0.03 eV (about 1%) in a stack on Si that is 12 Å wide, and a Si vacancy's by 0.18 eV (about 5%) in one of 11 Å. The search for forms had one round unless the method says two, and it can miss a lower one, above all in a glass. After one round, a harder search put some charge over 0.1 eV lower in r²SCAN in 18 of 70 random defects, by 0.55 eV on average (19% of those formation energies) and up to 1.3. After two, a third round did so in 8 of 50 others, by 0.47 eV on average (23% of those formation energies) and up to 1.0. A state with fewer than two unpaired electrons had our DFT code's light search for lower electronic states, and its standard one lowered none of 180 such states. In 139 defects, VASP's r²SCAN levels on the same structures differed by 0.02 eV on average (0.8% of the first layer's HSE06 gap).", "notes": ["In HSE06's charge +2, +1 and 0 a neighbouring C has moved into the vacant site and left its own, which makes another defect. So a level between such a charge and another joins two different defects.", "In HSE06's charge +2 and +1 the defect's rebonding has left Si29 short of a bond, about 4 Å away and 0.8 Å into the 4H-SiC from interface 2, the C face, (000-1), of 4H-SiC under nitrided SiO₂. A carrier on such an atom counts as staying at the defect, but the place given and the model of the images don't follow it there. ", "At a level outside the gap of 4H-SiC, one of the two charges would in time give its carrier to those bands. It stays at the defect here, since this thin cell's gap is wider or its own atoms hold it."], "conventions": "Edges, levels and orbitals count from each functional's own valence edge of 4H-SiC, where that layer comes nearest to the defect. A formation energy has the Fermi level there, and exchanges atoms with Si. A solid element has its r²SCAN structure, a dense k-mesh, and no spin unless it's Cr, Mn, Fe, Co or Ni. Atoms keep their numbers in the clean stack. The near atoms' places count from the defect's centre, with z across the layers. Each is at its periodic image nearest that, so a bond may cross the cell's edge. An IAO charge is an atom's charge in our DFT code's intrinsic atomic orbitals. A distortion includes any shift of whole layers against each other, which so small a cell can exaggerate.", "the_site_in_the_clean_stack_in_HSE06": {"atoms": [{"atom": "Si60", "bonds_angstrom": ["C 1.887", "C 1.893", "C 1.902", "C 1.904"], "bond_angles_degrees": [107.8, 109.4, 109.6, 109.8, 109.9, 110.2], "iao_charge": 1.03}], "distances_between_its_neighbours_angstrom": [3.06, 3.1, 3.1, 3.11, 3.11, 3.11]}, "band_edges_eV": {"HSE06": {"4H-SiC": {"valence": 0.0, "conduction": 3.13}, "amorphous SiO₂": {"valence": -2.31, "conduction": 5.16}}, "HISS": {"4H-SiC": {"valence": 0.0, "conduction": 3.67}, "amorphous SiO₂": {"valence": -2.66, "conduction": 5.88}}, "TASK": {"4H-SiC": {"valence": 0.0, "conduction": 2.96}, "amorphous SiO₂": {"valence": -2.14, "conduction": 6.35}}, "r²SCAN": {"4H-SiC": {"valence": 0.0, "conduction": 2.6}, "amorphous SiO₂": {"valence": -1.88, "conduction": 4.48}}, "G₀W₀ from HSE06, in the bulk crystal, on HSE06's scale, with no like correction to the defect's levels": {"known_error": "G₀W₀'s edges aren't shown to be better than the hybrids'. It has no vertex terms or vibrations, its gap of Si is 1.41 eV, or 26% over the 1.12 measured at room temperature, and a start from r²SCAN made seven crystals' gaps 6 to 15% narrower.", "4H-SiC": {"valence": -0.68, "conduction": 3.01}}}, "lowest held charges as the Fermi level rises through the gap of 4H-SiC": {"HSE06": ["+2", "+1", "−1", "−2", "−3"], "HISS": ["+2", "+1", "−1", "−2", "−3"], "TASK": ["+2", "+1", "−1", "−2", "−3"], "r²SCAN": ["+2", "+1", "−1", "−2", "−3"]}, "charge_transition_levels": [{"charges": "+2/+1", "eV": {"HSE06": 1.22, "HISS": 1.37, "TASK": 0.96, "r²SCAN": 0.84}, "against 4H-SiC": {"in the gap": ["HSE06", "HISS", "TASK", "r²SCAN"]}, "in_HSE06": {"both_charges_can_be_the_lowest": true, "mass_weighted_distortion_angstrom_root_u": 0.7, "from the edges of 4H-SiC, eV": {"over_valence": 1.22, "under_conduction": 1.92}, "from the edges of amorphous SiO₂, eV": {"over_valence": 3.53, "under_conduction": 3.94}, "at the fixed atoms of charge +2": {"vertical_level_eV": 1.58, "relaxation_energy_eV": 0.36}, "at the fixed atoms of charge +1": {"vertical_level_eV": 0.85, "relaxation_energy_eV": 0.37}, "eV in a cell of twice the area": 1.21}}, {"charges": "+1/0", "eV": {"HSE06": 2.19, "HISS": 2.56, "TASK": 1.96, "r²SCAN": 1.77}, "against 4H-SiC": {"in the gap": ["HSE06", "HISS", "TASK", "r²SCAN"]}, "in_HSE06": {"both_charges_can_be_the_lowest": false, "mass_weighted_distortion_angstrom_root_u": 2.5, "from the edges of 4H-SiC, eV": {"over_valence": 2.19, "under_conduction": 0.94}, "from the edges of amorphous SiO₂, eV": {"over_valence": 4.51, "under_conduction": 2.96}, "at the fixed atoms of charge +1": {"vertical_level_eV": 2.78, "relaxation_energy_eV": 0.58}, "at the fixed atoms of charge 0": {"vertical_level_eV": 1.41, "relaxation_energy_eV": 0.79}, "eV in a cell of twice the area": 2.17}}, {"charges": "+1/−1", "eV": {"HSE06": 2.09, "HISS": 2.22, "TASK": 1.42, "r²SCAN": 1.45}, "against 4H-SiC": {"in the gap": ["HSE06", "HISS", "TASK", "r²SCAN"]}, "in_HSE06": {"both_charges_can_be_the_lowest": true, "mass_weighted_distortion_angstrom_root_u": 9.8, "note": "The two charges differ in their bonds, so the distortion and any relaxation energy include that rebonding, which may have a barrier.", "from the edges of 4H-SiC, eV": {"over_valence": 2.09, "under_conduction": 1.05}, "from the edges of amorphous SiO₂, eV": {"over_valence": 4.4, "under_conduction": 3.07}, "eV in a cell of twice the area": 2.09}}, {"charges": "0/−1", "eV": {"HSE06": 1.98, "HISS": 1.89, "TASK": 0.87, "r²SCAN": 1.13}, "against 4H-SiC": {"in the gap": ["HSE06", "HISS", "TASK", "r²SCAN"]}, "in_HSE06": {"both_charges_can_be_the_lowest": false, "mass_weighted_distortion_angstrom_root_u": 9.6, "note": "The two charges differ in their bonds, so the distortion and any relaxation energy include that rebonding, which may have a barrier.", "from the edges of 4H-SiC, eV": {"over_valence": 1.98, "under_conduction": 1.15}, "from the edges of amorphous SiO₂, eV": {"over_valence": 4.29, "under_conduction": 3.18}, "at the fixed atoms of charge 0": {"vertical_level_eV": 3.12, "relaxation_energy_eV": 1.14}, "at the fixed atoms of charge −1": {"vertical_level_eV": 1.1, "relaxation_energy_eV": 0.88}, "eV in a cell of twice the area": 2.0}}, {"charges": "−1/−2", "eV": {"HSE06": 2.43, "HISS": 2.83, "TASK": 2.01, "r²SCAN": 2.03}, "against 4H-SiC": {"in the gap": ["HSE06", "HISS", "TASK", "r²SCAN"]}, "in_HSE06": {"both_charges_can_be_the_lowest": true, "mass_weighted_distortion_angstrom_root_u": 1.0, "from the edges of 4H-SiC, eV": {"over_valence": 2.43, "under_conduction": 0.71}, "from the edges of amorphous SiO₂, eV": {"over_valence": 4.74, "under_conduction": 2.73}, "at the fixed atoms of charge −1": {"vertical_level_eV": 2.79, "relaxation_energy_eV": 0.37}, "at the fixed atoms of charge −2": {"vertical_level_eV": 2.05, "relaxation_energy_eV": 0.37}, "eV in a cell of twice the area": 2.46}}, {"charges": "−2/−3", "eV": {"HSE06": 2.83, "HISS": 3.28, "TASK": 2.47, "r²SCAN": 2.45}, "against 4H-SiC": {"in the gap": ["HSE06", "HISS", "TASK", "r²SCAN"]}, "in_HSE06": {"both_charges_can_be_the_lowest": true, "mass_weighted_distortion_angstrom_root_u": 1.0, "from the edges of 4H-SiC, eV": {"over_valence": 2.83, "under_conduction": 0.31}, "from the edges of amorphous SiO₂, eV": {"over_valence": 5.14, "under_conduction": 2.33}, "at the fixed atoms of charge −2": {"vertical_level_eV": 3.25, "relaxation_energy_eV": 0.42}, "at the fixed atoms of charge −3": {"vertical_level_eV": 2.44, "relaxation_energy_eV": 0.38}, "eV in a cell of twice the area": 2.87}}, {"charges": "−3/−4", "eV": {"HSE06": 3.42, "HISS": 3.91, "TASK": 3.08, "r²SCAN": 3.02}, "against 4H-SiC": {"over the conduction edge": ["HSE06", "HISS", "TASK", "r²SCAN"]}, "in_HSE06": {"both_charges_can_be_the_lowest": true, "mass_weighted_distortion_angstrom_root_u": 1.0, "from the edges of 4H-SiC, eV": {"over_valence": 3.42, "under_conduction": -0.29}, "from the edges of amorphous SiO₂, eV": {"over_valence": 5.74, "under_conduction": 1.74}, "at the fixed atoms of charge −3": {"vertical_level_eV": 3.94, "relaxation_energy_eV": 0.51}, "at the fixed atoms of charge −4": {"vertical_level_eV": 2.97, "relaxation_energy_eV": 0.45}, "eV in a cell of twice the area": 3.46}}], "U = E(q+1) + E(q−1) − 2E(q), in eV, by q": {"+1": {"HSE06": 0.98, "HISS": 1.19, "TASK": 1.0, "r²SCAN": 0.92}, "0": {"HSE06": -0.21, "HISS": -0.67, "TASK": -1.1, "r²SCAN": -0.63}, "−1": {"HSE06": 0.45, "HISS": 0.94, "TASK": 1.14, "r²SCAN": 0.9}, "−2": {"HSE06": 0.4, "HISS": 0.45, "TASK": 0.46, "r²SCAN": 0.42}, "−3": {"HSE06": 0.59, "HISS": 0.64, "TASK": 0.61, "r²SCAN": 0.57}}, "charge_states": [{"charge": "+2", "formation_energy_eV": {"HSE06": 3.99, "HISS": 4.05, "r²SCAN": 4.7}, "in_HSE06": {"net_spin_moment_mu_B": 0, "atoms": [{"atom": "C44", "bonds_angstrom": {"C75": 1.522, "C45": 1.524, "C39": 1.537}, "bond_angles_degrees": [118.8, 119.2, 119.6], "iao_charge": 0.16, "iao_charge_in_the_clean_stack": -1.07}, {"atom": "C39", "bonds_angstrom": {"C44": 1.537, "Si55": 1.963, "Si24": 1.995, "Si46": 1.999}, "bond_angles_degrees": [99.6, 103.1, 103.8, 105.2, 119.5, 122.3], "iao_charge": -0.72, "iao_charge_in_the_clean_stack": -1.06}, {"atom": "C45", "bonds_angstrom": {"C44": 1.524, "Si59": 1.965, "Si30": 1.968, "Si52": 1.981}, "bond_angles_degrees": [100.3, 103.1, 105.9, 106.0, 119.2, 119.9], "iao_charge": -0.74, "iao_charge_in_the_clean_stack": -1.08}, {"atom": "C75", "bonds_angstrom": {"C44": 1.522, "Si84": 1.937, "Si90": 1.953, "Si89": 2.055}, "bond_angles_degrees": [100.4, 100.9, 105.5, 110.5, 111.0, 126.4], "iao_charge": -0.73, "iao_charge_in_the_clean_stack": -1.06}, {"atom": "Si29", "bonds_angstrom": {"N12": 1.713, "N15": 1.716, "C6": 1.875}, "bond_angles_degrees": [118.2, 120.2, 121.6], "iao_charge": 1.31, "iao_charge_in_the_clean_stack": 1.25}, {"atom": "Si49", "bonds_angstrom": {"C64": 1.877, "C42": 1.878, "C37": 1.919}, "bond_angles_degrees": [106.6, 106.9, 112.1], "iao_charge": 0.73, "iao_charge_in_the_clean_stack": 1.04}, {"atom": "Si57", "bonds_angstrom": {"C72": 1.877, "C41": 1.903, "C43": 1.908}, "bond_angles_degrees": [105.0, 106.5, 114.0], "iao_charge": 0.75, "iao_charge_in_the_clean_stack": 1.04}], "distances_across_the_defect_angstrom": {"C44–C75": 1.52, "C44–C45": 1.52, "C44–C39": 1.54, "C45–C75": 2.62, "C39–C45": 2.64, "C39–C75": 2.64}, "new_bonds_angstrom": {"C39–C44": 1.54, "C44–C45": 1.52, "C44–C75": 1.52}, "broken_bonds_angstrom": {"Si29–C44": 3.98, "C44–Si49": 3.45, "C44–Si57": 3.48}, "largest_move_of_a_host_atom_angstrom": {"within 5 Å": 2.35, "beyond": 0.16}, "localised_orbitals": [{"eV": 1.48, "spin": "both", "filling": 0.0, "share_on_the_near_atoms": 0.74, "largest_shares": {"C44": 0.32, "C45": 0.06, "C39": 0.05, "C75": 0.05}}], "included_correction_for_periodic_images_eV": 0.29, "near_atoms_angstrom": {"C44": [0.42, 0.12, 0.19], "C45": [1.13, -1.05, -0.49], "C39": [0.4, 1.49, -0.51], "C75": [0.12, 0.03, 1.68], "Si30": [1.18, -1.14, -2.46], "Si55": [-0.85, 2.86, 0.1], "Si59": [0.8, -2.89, 0.13], "Si24": [0.46, 1.67, -2.5], "Si49": [-2.99, 0.59, 0.06], "Si89": [-1.68, -0.49, 2.52], "Si57": [-2.23, -2.13, 0.07], "Si52": [3.0, -0.71, 0.08], "Si46": [2.18, 2.19, 0.09], "Si84": [0.45, 1.73, 2.54], "Si90": [1.31, -1.24, 2.56], "N15": [-0.52, -1.65, -2.9], "C37": [-2.51, 2.32, -0.61], "C43": [-0.9, -3.35, -0.54], "Si29": [-1.77, -0.49, -3.08], "C64": [-2.97, 0.72, 1.94], "C72": [-2.14, -2.21, 1.94], "C6": [-1.28, 1.3, -3.36], "N12": [-3.42, -0.93, -2.98], "C42": [-4.7, 0.2, -0.6], "C41": [-3.89, -2.73, -0.65]}}, "change of HSE06's formation energy in a cell of twice the area, eV": -0.03, "higher_forms_without_the_electronic_search": {"HSE06": [{"eV_higher": 0.13, "net_spin_moment_mu_B": 0, "new_bonds_angstrom": {"Si29–C75": 2.06, "C39–C44": 1.53, "C44–C45": 1.52, "C44–C75": 1.52, "Si49–C75": 1.96, "Si57–C75": 1.99}, "broken_bonds_angstrom": {"Si29–C44": 2.81, "C44–Si49": 3.04, "C44–Si57": 3.05, "C75–Si84": 4.31, "C75–Si89": 3.28, "C75–Si90": 4.36}}], "r²SCAN": [{"eV_higher": 0.04, "net_spin_moment_mu_B": 0, "new_bonds_angstrom": {"C39–C45": 1.53, "C44–C45": 1.53, "C45–C75": 1.54}, "broken_bonds_angstrom": {"Si30–C45": 3.82, "C45–Si52": 3.5, "C45–Si59": 3.5}}, {"eV_higher": 0.09, "net_spin_moment_mu_B": 0, "new_bonds_angstrom": {"C39–C75": 1.54, "C44–C75": 1.52, "C45–C75": 1.53}, "broken_bonds_angstrom": {"C75–Si84": 3.57, "C75–Si89": 3.6, "C75–Si90": 3.61}}, {"eV_higher": 0.33, "net_spin_moment_mu_B": 0, "new_bonds_angstrom": {"C39–C44": 1.54, "C39–C45": 1.53, "C39–C75": 1.53}, "broken_bonds_angstrom": {"Si24–C39": 3.72, "C39–Si46": 3.53, "C39–Si55": 3.49}}]}}, {"charge": "+1", "formation_energy_eV": {"HSE06": 5.21, "HISS": 5.42, "r²SCAN": 5.55}, "in_HSE06": {"net_spin_moment_mu_B": 1, "atoms": [{"atom": "C44", "bonds_angstrom": {"C45": 1.574, "C75": 1.576, "C39": 1.582}, "bond_angles_degrees": [118.3, 118.7, 119.4], "iao_charge": -0.05, "iao_charge_in_the_clean_stack": -1.07}, {"atom": "C39", "bonds_angstrom": {"C44": 1.582, "Si46": 1.933, "Si55": 1.935, "Si24": 1.953}, "bond_angles_degrees": [100.4, 105.0, 105.3, 105.7, 117.7, 120.6], "iao_charge": -0.75, "iao_charge_in_the_clean_stack": -1.06}, {"atom": "C45", "bonds_angstrom": {"C44": 1.574, "Si52": 1.916, "Si30": 1.933, "Si59": 1.935}, "bond_angles_degrees": [101.1, 105.0, 106.5, 107.4, 117.4, 118.2], "iao_charge": -0.77, "iao_charge_in_the_clean_stack": -1.08}, {"atom": "C75", "bonds_angstrom": {"C44": 1.576, "Si84": 1.91, "Si90": 1.924, "Si89": 1.984}, "bond_angles_degrees": [102.6, 103.0, 105.4, 108.9, 109.7, 125.4], "iao_charge": -0.75, "iao_charge_in_the_clean_stack": -1.06}, {"atom": "Si29", "bonds_angstrom": {"N15": 1.712, "N12": 1.715, "C6": 1.876}, "bond_angles_degrees": [118.4, 120.0, 121.7], "iao_charge": 1.3, "iao_charge_in_the_clean_stack": 1.25}, {"atom": "Si49", "bonds_angstrom": {"C42": 1.88, "C64": 1.881, "C37": 1.929}, "bond_angles_degrees": [105.9, 106.1, 111.5], "iao_charge": 0.73, "iao_charge_in_the_clean_stack": 1.04}, {"atom": "Si57", "bonds_angstrom": {"C72": 1.881, "C41": 1.904, "C43": 1.917}, "bond_angles_degrees": [104.4, 105.6, 113.3], "iao_charge": 0.75, "iao_charge_in_the_clean_stack": 1.04}], "distances_across_the_defect_angstrom": {"C44–C45": 1.57, "C44–C75": 1.58, "C44–C39": 1.58, "C45–C75": 2.7, "C39–C45": 2.72, "C39–C75": 2.73}, "new_bonds_angstrom": {"C39–C44": 1.58, "C44–C45": 1.57, "C44–C75": 1.58}, "broken_bonds_angstrom": {"Si29–C44": 3.95, "C44–Si49": 3.42, "C44–Si57": 3.45}, "largest_move_of_a_host_atom_angstrom": {"within 5 Å": 2.34, "beyond": 0.14}, "hirshfeld_spins": {"C44": 0.48}, "hyperfine_couplings_MHz": [{"atom": "C44", "isotope": "C-13", "isotropic": 123.3, "principal_values": [60.2, 60.2, 249.4]}, {"atom": "Si46", "isotope": "Si-29", "isotropic": -66.9, "principal_values": [-75.7, -63.1, -61.8]}, {"atom": "Si52", "isotope": "Si-29", "isotropic": -64.3, "principal_values": [-73.0, -60.7, -59.3]}, {"atom": "C75", "isotope": "C-13", "isotropic": -23.6, "principal_values": [-26.0, -23.9, -20.8]}], "localised_orbitals": [{"eV": 0.96, "spin": "up", "filling": 1.0, "share_on_the_near_atoms": 0.76, "largest_shares": {"C44": 0.35, "C45": 0.06, "C39": 0.06, "C75": 0.06}}, {"eV": 2.61, "spin": "down", "filling": 0.0, "share_on_the_near_atoms": 0.47, "largest_shares": {"C44": 0.14, "Si29": 0.13, "Si57": 0.06, "Si49": 0.04}}], "included_correction_for_periodic_images_eV": 0.05, "near_atoms_angstrom": {"C44": [0.4, 0.11, 0.18], "C45": [1.18, -1.08, -0.5], "C39": [0.43, 1.53, -0.52], "C75": [0.09, 0.02, 1.72], "Si30": [1.18, -1.15, -2.43], "Si55": [-0.85, 2.86, 0.08], "Si59": [0.8, -2.87, 0.11], "Si24": [0.46, 1.68, -2.47], "Si49": [-2.99, 0.57, 0.07], "Si89": [-1.66, -0.49, 2.51], "Si52": [2.97, -0.73, 0.07], "Si46": [2.15, 2.19, 0.07], "Si57": [-2.23, -2.11, 0.07], "Si84": [0.45, 1.71, 2.54], "Si90": [1.3, -1.22, 2.56], "N15": [-0.52, -1.66, -2.9], "C37": [-2.52, 2.32, -0.6], "C43": [-0.91, -3.35, -0.54], "Si29": [-1.77, -0.49, -3.07], "C64": [-2.98, 0.71, 1.94], "C72": [-2.15, -2.21, 1.95], "C6": [-1.28, 1.3, -3.35], "N12": [-3.42, -0.93, -2.97], "C42": [-4.71, 0.2, -0.59], "C41": [-3.88, -2.73, -0.64]}}, "change of HSE06's formation energy in a cell of twice the area, eV": -0.04, "higher_forms_without_the_electronic_search": {"r²SCAN": [{"eV_higher": 0.08, "net_spin_moment_mu_B": 1, "new_bonds_angstrom": {"C39–C45": 1.58, "C44–C45": 1.58, "C45–C75": 1.59}, "broken_bonds_angstrom": {"Si30–C45": 3.79, "C45–Si52": 3.47, "C45–Si59": 3.47}}, {"eV_higher": 0.34, "net_spin_moment_mu_B": 1, "new_bonds_angstrom": {"C39–C44": 1.59, "C39–C45": 1.59, "C39–C75": 1.58}, "broken_bonds_angstrom": {"Si24–C39": 3.66, "C39–Si46": 3.51, "C39–Si55": 3.47}}]}}, {"charge": "0", "formation_energy_eV": {"HSE06": 7.4, "HISS": 7.98, "r²SCAN": 7.31}, "in_HSE06": {"net_spin_moment_mu_B": 2, "atoms": [{"atom": "C44", "bonds_angstrom": {"C45": 1.572, "C75": 1.576, "C39": 1.587}, "bond_angles_degrees": [117.7, 118.9, 119.5], "iao_charge": -0.05, "iao_charge_in_the_clean_stack": -1.07}, {"atom": "C39", "bonds_angstrom": {"C44": 1.587, "Si46": 1.929, "Si55": 1.933, "Si24": 1.967}, "bond_angles_degrees": [100.4, 104.7, 105.4, 105.6, 118.1, 120.8], "iao_charge": -0.75, "iao_charge_in_the_clean_stack": -1.06}, {"atom": "C45", "bonds_angstrom": {"C44": 1.572, "Si52": 1.908, "Si59": 1.936, "Si30": 1.937}, "bond_angles_degrees": [101.9, 105.6, 106.0, 108.4, 116.1, 118.1], "iao_charge": -0.78, "iao_charge_in_the_clean_stack": -1.08}, {"atom": "C75", "bonds_angstrom": {"C44": 1.576, "Si84": 1.906, "Si90": 1.919, "Si89": 1.98}, "bond_angles_degrees": [103.2, 103.6, 105.8, 108.5, 109.8, 124.5], "iao_charge": -0.75, "iao_charge_in_the_clean_stack": -1.06}, {"atom": "Si29", "bonds_angstrom": {"N12": 1.781, "N15": 1.789, "C6": 1.928}, "bond_angles_degrees": [113.2, 115.7, 118.8], "iao_charge": 0.99, "iao_charge_in_the_clean_stack": 1.25}, {"atom": "Si49", "bonds_angstrom": {"C42": 1.894, "C37": 1.942, "C64": 1.947}, "bond_angles_degrees": [102.0, 106.0, 106.7], "iao_charge": 0.71, "iao_charge_in_the_clean_stack": 1.04}, {"atom": "Si57", "bonds_angstrom": {"C72": 1.883, "C41": 1.907, "C43": 1.914}, "bond_angles_degrees": [104.4, 105.9, 114.4], "iao_charge": 0.72, "iao_charge_in_the_clean_stack": 1.04}], "distances_across_the_defect_angstrom": {"C44–C45": 1.57, "C44–C75": 1.58, "C44–C39": 1.59, "C45–C75": 2.69, "C39–C45": 2.72, "C39–C75": 2.73}, "new_bonds_angstrom": {"C39–C44": 1.59, "C44–C45": 1.57, "C44–C75": 1.58}, "broken_bonds_angstrom": {"Si29–C44": 3.67, "C44–Si49": 3.36, "C44–Si57": 3.47}, "largest_move_of_a_host_atom_angstrom": {"within 5 Å": 2.34, "beyond": 0.16}, "hirshfeld_spins": {"C44": 0.49, "Si29": 0.3, "Si57": 0.16, "Si49": 0.09}, "hyperfine_couplings_MHz": [{"atom": "Si29", "isotope": "Si-29", "isotropic": -190.9, "principal_values": [-228.9, -172.5, -171.2]}, {"atom": "Si57", "isotope": "Si-29", "isotropic": -114.7, "principal_values": [-136.8, -104.0, -103.2]}, {"atom": "C44", "isotope": "C-13", "isotropic": 63.4, "principal_values": [31.3, 31.6, 127.5]}, {"atom": "Si49", "isotope": "Si-29", "isotropic": 42.0, "principal_values": [37.7, 40.9, 47.5]}], "localised_orbitals": [{"eV": 1.28, "spin": "up", "filling": 1.0, "share_on_the_near_atoms": 0.78, "largest_shares": {"C44": 0.36, "C45": 0.07, "C39": 0.06, "C75": 0.06}}, {"eV": 1.59, "spin": "up", "filling": 1.0, "share_on_the_near_atoms": 0.55, "largest_shares": {"Si29": 0.25, "Si57": 0.14, "Si49": 0.09, "C6": 0.07}}, {"eV": 2.98, "spin": "down", "filling": 0.0, "share_on_the_near_atoms": 0.51, "largest_shares": {"Si29": 0.16, "Si57": 0.13, "Si49": 0.09, "C37": 0.04}}, {"eV": 3.22, "spin": "down", "filling": 0.0, "share_on_the_near_atoms": 0.67, "largest_shares": {"C44": 0.26, "Si29": 0.04}}], "included_correction_for_periodic_images_eV": 0.0, "near_atoms_angstrom": {"C44": [0.41, 0.12, 0.19], "C45": [1.19, -1.07, -0.48], "C39": [0.43, 1.54, -0.51], "C75": [0.1, 0.01, 1.73], "Si30": [1.15, -1.14, -2.42], "Si49": [-2.91, 0.54, -0.05], "Si59": [0.8, -2.87, 0.12], "Si55": [-0.84, 2.87, 0.08], "Si24": [0.44, 1.7, -2.47], "Si89": [-1.66, -0.5, 2.49], "Si46": [2.15, 2.19, 0.07], "Si52": [2.98, -0.72, 0.07], "Si84": [0.46, 1.7, 2.53], "Si57": [-2.24, -2.13, 0.1], "Si90": [1.31, -1.22, 2.56], "Si29": [-1.82, -0.38, -2.69], "N15": [-0.54, -1.62, -2.82], "C37": [-2.52, 2.35, -0.6], "C43": [-0.91, -3.37, -0.51], "C64": [-2.95, 0.7, 1.89], "C72": [-2.14, -2.23, 1.98], "C6": [-1.28, 1.34, -3.36], "N12": [-3.48, -0.94, -3.0], "C42": [-4.69, 0.2, -0.6], "C41": [-3.89, -2.74, -0.64]}}, "change of HSE06's formation energy in a cell of twice the area, eV": -0.06, "higher_forms_without_the_electronic_search": {"HSE06": [{"eV_higher": 0.91, "net_spin_moment_mu_B": 4}], "r²SCAN": [{"eV_higher": 0.1, "net_spin_moment_mu_B": 2, "new_bonds_angstrom": {"C39–C75": 1.59, "C44–C75": 1.58, "C45–C75": 1.58}, "broken_bonds_angstrom": {"C75–Si84": 3.48, "C75–Si89": 3.59, "C75–Si90": 3.48}}, {"eV_higher": 0.22, "net_spin_moment_mu_B": 2}, {"eV_higher": 0.26, "net_spin_moment_mu_B": 0, "new_bonds_angstrom": {"C39–C44": 1.56, "C44–C45": 1.55, "C44–C75": 1.58}, "broken_bonds_angstrom": {"Si29–C44": 4.42, "C44–Si49": 3.44, "C44–Si57": 3.47}}, {"eV_higher": 0.49, "net_spin_moment_mu_B": 4}, {"eV_higher": 1.33, "net_spin_moment_mu_B": 0}]}}, {"charge": "−1", "formation_energy_eV": {"HSE06": 9.38, "HISS": 9.87, "r²SCAN": 8.45}, "in_HSE06": {"net_spin_moment_mu_B": 3, "atoms": [{"atom": "C44", "bonds_angstrom": {"Si49": 1.838, "Si57": 1.857, "Si29": 1.867}, "bond_angles_degrees": [111.2, 114.2, 116.6], "iao_charge": -0.92, "iao_charge_in_the_clean_stack": -1.07}, {"atom": "C39", "bonds_angstrom": {"Si55": 1.837, "Si24": 1.847, "Si46": 1.848}, "bond_angles_degrees": [113.1, 113.3, 116.8], "iao_charge": -0.93, "iao_charge_in_the_clean_stack": -1.06}, {"atom": "C45", "bonds_angstrom": {"Si52": 1.834, "Si59": 1.837, "Si30": 1.855}, "bond_angles_degrees": [113.2, 117.4, 117.6], "iao_charge": -0.94, "iao_charge_in_the_clean_stack": -1.08}, {"atom": "C75", "bonds_angstrom": {"Si84": 1.828, "Si90": 1.831, "Si89": 1.833}, "bond_angles_degrees": [113.4, 113.5, 114.2], "iao_charge": -0.94, "iao_charge_in_the_clean_stack": -1.06}], "distances_across_the_defect_angstrom": {"C44–C39": 3.3, "C39–C75": 3.36, "C44–C75": 3.38, "C44–C45": 3.4, "C39–C45": 3.41, "C45–C75": 3.41}, "largest_move_of_a_host_atom_angstrom": {"within 5 Å": 0.21, "beyond": 0.04}, "hirshfeld_spins": {"C44": 0.52, "C39": 0.49, "C45": 0.49, "C75": 0.46}, "hyperfine_couplings_MHz": [{"atom": "C44", "isotope": "C-13", "isotropic": 45.7, "principal_values": [26.9, 27.0, 83.2]}, {"atom": "C75", "isotope": "C-13", "isotropic": 47.9, "principal_values": [31.3, 31.4, 81.1]}, {"atom": "C39", "isotope": "C-13", "isotropic": 45.7, "principal_values": [28.0, 28.1, 80.9]}, {"atom": "C45", "isotope": "C-13", "isotropic": 36.0, "principal_values": [18.0, 18.2, 71.9]}], "localised_orbitals": [{"eV": 0.38, "spin": "up", "filling": 1.0, "share_on_the_near_atoms": 0.68, "largest_shares": {"C39": 0.23, "C44": 0.21, "C45": 0.12}}, {"eV": 0.51, "spin": "up", "filling": 1.0, "share_on_the_near_atoms": 0.61, "largest_shares": {"C75": 0.35, "C39": 0.1}}, {"eV": 0.6, "spin": "up", "filling": 1.0, "share_on_the_near_atoms": 0.59, "largest_shares": {"C45": 0.21, "C44": 0.17, "C39": 0.09, "C36": 0.05}}, {"eV": 0.93, "spin": "down", "filling": 1.0, "share_on_the_near_atoms": 0.68, "largest_shares": {"C75": 0.17, "C39": 0.14, "C45": 0.12, "C44": 0.12}}, {"eV": 2.73, "spin": "down", "filling": 0.0, "share_on_the_near_atoms": 0.74, "largest_shares": {"C75": 0.37, "C45": 0.14, "C39": 0.07}}, {"eV": 2.78, "spin": "down", "filling": 0.0, "share_on_the_near_atoms": 0.75, "largest_shares": {"C39": 0.27, "C45": 0.26, "C44": 0.04}}, {"eV": 2.96, "spin": "down", "filling": 0.0, "share_on_the_near_atoms": 0.74, "largest_shares": {"C44": 0.41, "C39": 0.09}}], "included_correction_for_periodic_images_eV": 0.08, "near_atoms_angstrom": {"C44": [-1.85, -0.49, -0.71], "C39": [0.45, 1.88, -0.67], "C75": [0.0, -0.01, 2.08], "C45": [1.43, -1.38, -0.7], "Si57": [-2.12, -2.17, 0.03], "Si46": [2.12, 2.19, 0.05], "Si30": [1.21, -1.2, -2.53], "Si59": [0.85, -2.95, 0.07], "Si55": [-0.86, 2.94, 0.06], "Si49": [-2.98, 0.75, 0.05], "Si52": [2.98, -0.75, 0.04], "Si24": [0.46, 1.72, -2.51], "Si84": [0.42, 1.71, 2.54], "Si89": [-1.71, -0.49, 2.55], "Si90": [1.28, -1.23, 2.55], "Si29": [-1.73, -0.48, -2.57], "N15": [-0.46, -1.7, -2.94]}}, "change of HSE06's formation energy in a cell of twice the area, eV": -0.04, "higher_forms_without_the_electronic_search": {"HSE06": [{"eV_higher": 0.17, "net_spin_moment_mu_B": 1}], "r²SCAN": [{"eV_higher": 0.15, "net_spin_moment_mu_B": 1}, {"eV_higher": 0.99, "net_spin_moment_mu_B": 1, "new_bonds_angstrom": {"Si29–Si49": 2.6, "C39–C44": 1.6, "C44–C45": 1.58, "C44–C75": 1.58}, "broken_bonds_angstrom": {"Si29–C44": 3.6, "C44–Si49": 3.26, "C44–Si57": 3.46}}, {"eV_higher": 1.5, "net_spin_moment_mu_B": 3, "new_bonds_angstrom": {"C39–C45": 1.58, "C44–C45": 1.57, "C45–C75": 1.59}, "broken_bonds_angstrom": {"Si30–C45": 3.5, "C45–Si52": 3.43, "C45–Si59": 3.41}}, {"eV_higher": 1.67, "net_spin_moment_mu_B": 3, "new_bonds_angstrom": {"C39–C44": 1.59, "C44–C45": 1.58, "C44–C75": 1.59}, "broken_bonds_angstrom": {"Si29–C44": 3.54, "C44–Si49": 3.39, "C44–Si57": 3.4}}]}}, {"charge": "−2", "formation_energy_eV": {"HSE06": 11.81, "HISS": 12.7, "r²SCAN": 10.48}, "in_HSE06": {"net_spin_moment_mu_B": 2, "atoms": [{"atom": "C44", "bonds_angstrom": {"Si49": 1.838, "Si57": 1.857, "Si29": 1.865}, "bond_angles_degrees": [111.6, 114.7, 118.2], "iao_charge": -0.87, "iao_charge_in_the_clean_stack": -1.07}, {"atom": "C39", "bonds_angstrom": {"Si55": 1.839, "Si24": 1.847, "Si46": 1.85}, "bond_angles_degrees": [113.6, 113.9, 118.5], "iao_charge": -0.87, "iao_charge_in_the_clean_stack": -1.06}, {"atom": "C45", "bonds_angstrom": {"Si30": 1.792, "Si52": 1.799, "Si59": 1.803}, "bond_angles_degrees": [111.2, 117.3, 117.9], "iao_charge": -1.19, "iao_charge_in_the_clean_stack": -1.08}, {"atom": "C75", "bonds_angstrom": {"Si84": 1.789, "Si89": 1.79, "Si90": 1.804}, "bond_angles_degrees": [112.0, 112.8, 112.9], "iao_charge": -1.15, "iao_charge_in_the_clean_stack": -1.06}], "distances_across_the_defect_angstrom": {"C44–C39": 3.36, "C39–C75": 3.36, "C44–C75": 3.36, "C45–C75": 3.4, "C44–C45": 3.4, "C39–C45": 3.41}, "largest_move_of_a_host_atom_angstrom": {"within 5 Å": 0.2, "beyond": 0.1}, "hirshfeld_spins": {"C44": 0.57, "C39": 0.56, "C75": 0.1}, "hyperfine_couplings_MHz": [{"atom": "C44", "isotope": "C-13", "isotropic": 65.0, "principal_values": [33.4, 34.2, 127.2]}, {"atom": "C39", "isotope": "C-13", "isotropic": 64.2, "principal_values": [33.4, 34.1, 125.3]}, {"atom": "C75", "isotope": "C-13", "isotropic": 25.4, "principal_values": [19.5, 20.3, 36.4]}, {"atom": "C45", "isotope": "C-13", "isotropic": 13.5, "principal_values": [8.9, 9.3, 22.4]}], "localised_orbitals": [{"eV": 1.08, "spin": "down", "filling": 1.0, "share_on_the_near_atoms": 0.66, "largest_shares": {"C75": 0.22, "C45": 0.17, "C39": 0.07, "C44": 0.06}}, {"eV": 1.48, "spin": "up", "filling": 1.0, "share_on_the_near_atoms": 0.7, "largest_shares": {"C75": 0.3, "C45": 0.14, "C44": 0.07, "C39": 0.06}}, {"eV": 1.87, "spin": "up", "filling": 1.0, "share_on_the_near_atoms": 0.72, "largest_shares": {"C45": 0.36, "C75": 0.21}}, {"eV": 2.19, "spin": "down", "filling": 1.0, "share_on_the_near_atoms": 0.73, "largest_shares": {"C45": 0.31, "C75": 0.26}}, {"eV": 3.13, "spin": "down", "filling": 0.0, "share_on_the_near_atoms": 0.75, "largest_shares": {"C39": 0.31, "C44": 0.13, "C75": 0.08, "C45": 0.07}}, {"eV": 3.48, "spin": "down", "filling": 0.0, "share_on_the_near_atoms": 0.72, "largest_shares": {"C44": 0.36, "C39": 0.18}}], "included_correction_for_periodic_images_eV": 0.31, "near_atoms_angstrom": {"C75": [-0.02, 0.01, 2.04], "C44": [-1.88, -0.5, -0.72], "C39": [0.46, 1.91, -0.68], "C45": [1.41, -1.36, -0.72], "Si30": [1.22, -1.21, -2.5], "Si57": [-2.11, -2.18, 0.04], "Si59": [0.88, -2.9, 0.04], "Si52": [2.94, -0.77, 0.01], "Si46": [2.13, 2.18, 0.06], "Si90": [1.24, -1.19, 2.53], "Si84": [0.41, 1.67, 2.54], "Si55": [-0.86, 2.95, 0.07], "Si49": [-2.98, 0.75, 0.06], "Si89": [-1.67, -0.47, 2.55], "Si24": [0.48, 1.72, -2.52], "Si29": [-1.72, -0.5, -2.58], "N15": [-0.47, -1.71, -2.96]}}, "change of HSE06's formation energy in a cell of twice the area, eV": 0.0, "higher_forms_without_the_electronic_search": {"r²SCAN": [{"eV_higher": 0.61, "net_spin_moment_mu_B": 0}]}}, {"charge": "−3", "formation_energy_eV": {"HSE06": 14.64, "HISS": 15.97, "r²SCAN": 12.93}, "in_HSE06": {"net_spin_moment_mu_B": 1, "atoms": [{"atom": "C44", "bonds_angstrom": {"Si49": 1.833, "Si57": 1.854, "Si29": 1.861}, "bond_angles_degrees": [112.3, 115.3, 118.0], "iao_charge": -0.86, "iao_charge_in_the_clean_stack": -1.07}, {"atom": "C39", "bonds_angstrom": {"Si24": 1.784, "Si55": 1.786, "Si46": 1.803}, "bond_angles_degrees": [112.0, 112.2, 116.8], "iao_charge": -1.18, "iao_charge_in_the_clean_stack": -1.06}, {"atom": "C45", "bonds_angstrom": {"Si30": 1.785, "Si59": 1.786, "Si52": 1.789}, "bond_angles_degrees": [112.2, 117.5, 118.6], "iao_charge": -1.22, "iao_charge_in_the_clean_stack": -1.08}, {"atom": "C75", "bonds_angstrom": {"Si89": 1.773, "Si90": 1.783, "Si84": 1.785}, "bond_angles_degrees": [112.9, 113.1, 114.4], "iao_charge": -1.19, "iao_charge_in_the_clean_stack": -1.06}], "distances_across_the_defect_angstrom": {"C44–C39": 3.3, "C39–C75": 3.35, "C44–C75": 3.39, "C39–C45": 3.4, "C45–C75": 3.42, "C44–C45": 3.43}, "largest_move_of_a_host_atom_angstrom": {"within 5 Å": 0.22, "beyond": 0.11}, "hirshfeld_spins": {"C44": 0.57}, "hyperfine_couplings_MHz": [{"atom": "C44", "isotope": "C-13", "isotropic": 131.1, "principal_values": [67.5, 67.8, 258.1]}, {"atom": "Si29", "isotope": "Si-29", "isotropic": 32.7, "principal_values": [30.6, 32.5, 35.1]}, {"atom": "Si57", "isotope": "Si-29", "isotropic": 32.8, "principal_values": [31.5, 32.2, 34.8]}, {"atom": "Si49", "isotope": "Si-29", "isotropic": 32.3, "principal_values": [30.7, 31.9, 34.4]}], "localised_orbitals": [{"eV": 2.44, "spin": "up", "filling": 1.0, "share_on_the_near_atoms": 0.74, "largest_shares": {"C75": 0.34, "C39": 0.14, "C45": 0.11}}, {"eV": 2.52, "spin": "up", "filling": 1.0, "share_on_the_near_atoms": 0.73, "largest_shares": {"C45": 0.3, "C39": 0.26}}, {"eV": 2.53, "spin": "down", "filling": 1.0, "share_on_the_near_atoms": 0.74, "largest_shares": {"C75": 0.33, "C45": 0.18, "C39": 0.07}}, {"eV": 2.61, "spin": "down", "filling": 1.0, "share_on_the_near_atoms": 0.74, "largest_shares": {"C39": 0.32, "C45": 0.23}}, {"eV": 3.87, "spin": "down", "filling": 0.0, "share_on_the_near_atoms": 0.73, "largest_shares": {"C44": 0.49}}], "included_correction_for_periodic_images_eV": 0.7, "near_atoms_angstrom": {"C39": [0.43, 1.86, -0.67], "C75": [-0.02, -0.02, 2.07], "C44": [-1.89, -0.49, -0.72], "C45": [1.43, -1.39, -0.72], "Si46": [2.06, 2.16, 0.03], "Si30": [1.22, -1.19, -2.48], "Si57": [-2.1, -2.17, 0.04], "Si24": [0.47, 1.73, -2.45], "Si55": [-0.82, 2.93, 0.04], "Si52": [2.94, -0.77, 0.01], "Si84": [0.4, 1.65, 2.52], "Si59": [0.88, -2.91, 0.04], "Si90": [1.24, -1.2, 2.53], "Si49": [-2.98, 0.76, 0.06], "Si89": [-1.66, -0.48, 2.55], "Si29": [-1.72, -0.48, -2.57], "N15": [-0.47, -1.7, -2.95]}}, "change of HSE06's formation energy in a cell of twice the area, eV": 0.04, "higher_forms_without_the_electronic_search": {"r²SCAN": [{"eV_higher": 0.09, "net_spin_moment_mu_B": 1}]}}, {"charge": "−4", "formation_energy_eV": {"HSE06": 18.06, "HISS": 19.89, "r²SCAN": 15.96}, "in_HSE06": {"net_spin_moment_mu_B": 0, "atoms": [{"atom": "C44", "bonds_angstrom": {"Si49": 1.78, "Si29": 1.79, "Si57": 1.791}, "bond_angles_degrees": [111.3, 113.3, 115.8], "iao_charge": -1.19, "iao_charge_in_the_clean_stack": -1.07}, {"atom": "C39", "bonds_angstrom": {"Si55": 1.779, "Si24": 1.779, "Si46": 1.784}, "bond_angles_degrees": [113.0, 113.6, 116.3], "iao_charge": -1.19, "iao_charge_in_the_clean_stack": -1.06}, {"atom": "C45", "bonds_angstrom": {"Si52": 1.778, "Si30": 1.782, "Si59": 1.782}, "bond_angles_degrees": [113.1, 118.0, 118.6], "iao_charge": -1.22, "iao_charge_in_the_clean_stack": -1.08}, {"atom": "C75", "bonds_angstrom": {"Si90": 1.77, "Si89": 1.772, "Si84": 1.772}, "bond_angles_degrees": [113.8, 114.2, 115.2], "iao_charge": -1.19, "iao_charge_in_the_clean_stack": -1.06}], "distances_across_the_defect_angstrom": {"C44–C39": 3.29, "C39–C75": 3.37, "C44–C75": 3.38, "C44–C45": 3.41, "C39–C45": 3.42, "C45–C75": 3.45}, "largest_move_of_a_host_atom_angstrom": {"within 5 Å": 0.23, "beyond": 0.14}, "localised_orbitals": [{"eV": 1.7, "spin": "both", "filling": 1.0, "share_on_the_near_atoms": 0.64, "largest_shares": {"C75": 0.17, "C39": 0.12, "C44": 0.11, "C45": 0.1}}, {"eV": 2.91, "spin": "both", "filling": 1.0, "share_on_the_near_atoms": 0.73, "largest_shares": {"C75": 0.38, "C45": 0.12, "C39": 0.06}}, {"eV": 3.0, "spin": "both", "filling": 1.0, "share_on_the_near_atoms": 0.75, "largest_shares": {"C45": 0.25, "C39": 0.21, "C44": 0.12}}, {"eV": 3.15, "spin": "both", "filling": 1.0, "share_on_the_near_atoms": 0.74, "largest_shares": {"C44": 0.31, "C39": 0.18, "C45": 0.08}}], "included_correction_for_periodic_images_eV": 1.24, "near_atoms_angstrom": {"C44": [-1.84, -0.49, -0.69], "C39": [0.44, 1.88, -0.66], "C75": [0.0, -0.02, 2.1], "C45": [1.45, -1.4, -0.72], "Si57": [-2.09, -2.11, 0.01], "Si30": [1.2, -1.19, -2.47], "Si46": [2.06, 2.17, 0.03], "Si24": [0.46, 1.73, -2.43], "Si55": [-0.82, 2.92, 0.03], "Si49": [-2.95, 0.71, 0.02], "Si59": [0.88, -2.91, 0.04], "Si84": [0.41, 1.66, 2.52], "Si52": [2.95, -0.77, 0.01], "Si89": [-1.65, -0.47, 2.53], "Si90": [1.25, -1.2, 2.53], "Si29": [-1.74, -0.49, -2.48], "N15": [-0.48, -1.71, -2.95]}}, "change of HSE06's formation energy in a cell of twice the area, eV": 0.08}], "to_add_to_HSE06's_formation_energies_eV": {"with Si from 4H-SiC that is in equilibrium with the element C": -0.55}, "charges_tried_and_not_held": {"r²SCAN": {"+4": "a hole lay in the stack's own filled states, wholly or in part", "+3": "the charge or a change of bonds went elsewhere in the stack"}}, "agreement_of_the_functionals": {"formation_energies_of_one_sign": "7 of 7"}, "run_times": ["r²SCAN relaxation in our DFT code, 7 runs (282 to 283 atoms): 42 to 242 s each on 16 vCPUs (AMD EPYC, Intel Xeon).", "search of the defect's forms with the learned potential PET-MAD, 2 runs (282 atoms): 848 to 1,031 s each on 16 vCPUs (AMD EPYC).", "r²SCAN single point with a search for lower states in our DFT code (283 atoms): 96 s on 16 vCPUs (AMD EPYC).", "r²SCAN rough single points on the proposed forms in our DFT code, 4 runs (282 atoms): 88 to 150 s each on 16 vCPUs (AMD EPYC, Intel Xeon 6975P-C, Intel Xeon Platinum 8488C).", "r²SCAN relaxation in our DFT code, 32 runs (282 atoms): 11 to 30 s each on one H100.", "relaxations with a learned potential, and not DFT, 14 runs (282 atoms): 4 to 13 s each on one shared H100.", "r²SCAN single point with a search for lower states in our DFT code, 7 runs (282 atoms): 12 to 25 s each on one H100.", "HSE06 relaxation in our DFT code (283 atoms): 272 s on 16 vCPUs (AMD EPYC).", "HSE06 single point with a search for lower states in our DFT code, 20 runs (282 to 283 atoms): 31 to 186 s each on one H100.", "HSE06 relaxation in our DFT code, 18 runs (282 to 565 atoms): 14 to 66 s each on one H100.", "HISS single point with a search for lower states in our DFT code, 7 runs (282 atoms): 46 to 133 s each on one H100.", "HISS single point with a search for lower states in our DFT code (283 atoms): 56 s on one H200.", "TASK single point with a search for lower states in our DFT code, 7 runs (282 atoms): 11 to 32 s each on one H100.", "TASK single point with a search for lower states in our DFT code (283 atoms): 86 s on 16 vCPUs (AMD EPYC).", "HSE06 relaxation in our DFT code (566 atoms): 36 s on one H200."]}